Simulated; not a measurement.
{"formula": "MoSi2", "space_group": "P6_222", "property": "band gap's change with temperature", "method": {"name": "the non-adiabatic theory of Allen, Heine and Cardona, with r²SCAN's electrons and harmonic phonons from displaced atoms in a supercell, and a learned potential's thermal expansion", "program": "VASP 6.6.1, with our DFT code for the Born charges, the electronic permittivity and the expansion's effect on the gap; UPET 0.3.1 for the learned potentials; phonopy 4.13.0 to test the phonons; and our own scripts for the force constants, the longest polar waves, Fröhlich's estimate and the expansion", "known_error": "In our tests on tetrahedral group IV, III–V and II–VI semiconductors, 12 slopes near 300 K were typically 12% off measurement, mostly too gentle, and 15 zero-point shifts 40% off (most against the values in Miglio et al., arXiv:2011.12765), mostly too large in size, but other crystals may err far more: in LiH the method missed nearly all of the gap's measured fall from 0 to 300 K."}, "notes": ["The thermal expansion is by the quasi-harmonic approximation to first order, in the learned potential PET-OMAD, on a structure that the potential relaxed and DFT didn't. Its strains are put on the cell that is given, and DFT gives their effect on the gap.", "Such potentials' expansions are typically 10 to 20% off measurement, and sometimes far more, and they often err on which axis expands more.", "The phonons were calculated in one supercell, of 162 atoms and with one wave vector for its electrons, and interpolated to a mesh of 16×16×12, with a correction for longer polar waves.", "The interpolation has the atoms' dipoles but not their quadrupoles, which overstates the piezoelectric coupling to sound, and can steepen the gap's fall by a few hundredths of a meV/K.", "Each shift, and each change of the cell, is from the static crystal, whose atoms are at rest. A band edge's shift is positive upward in energy. The edges' wave vectors are the ground state's, and a real or warm crystal may order its valleys otherwise. Excitons, spin–orbit coupling and the phonons' anharmonicity are left out.", "Fröhlich's binding, αħω, is what the field of the polar phonons alone would give a carrier at its band edge, and is only for comparison. Its mass is the square of the mean of √m over directions and over the edge's bands, a polar phonon's energy from the edge.", "The remaining notes are on the crystal's structure and ground state.", "A real form can lie above another if it is made at high pressure or temperature. DFT can also misrank two forms, as r²SCAN puts rutile above anatase, and hcp Co above bcc.", "In an intermetallic compound, boride, carbide or silicide of a transition metal, the gap in r²SCAN can be too wide as well as too narrow."], "caution": "Some of these results are doubtful; see the notes after them.", "values": {"slope_at_300_K_meV_per_K": null, "zero_point_shift_meV": null, "shift_at_300_K_meV": null}, "structure": {"cell": {"a": 4.584, "c": 6.576}, "sites": [["Mo", "3c", 0.5, 0, 0], ["Si", "6i", 0.1639, 0.3278, 0]], "relaxed_in": "r²SCAN", "starting_structure": "a calculated one from the Materials Project"}, "ground_state": {"method": "r²SCAN", "program": "our DFT code", "energy_above_hull_meV_per_atom": 30, "band_gap_eV": 0.16, "magnetic_order": "none"}, "notes_on_the_results": {"notes": ["No value is given.", "In VASP's runs for the vibrations its gap is only 0.15 eV, which is under the 0.2 eV from which we trust the theory.", "The run's numbers follow all the same, and may be far off.", "At a fixed lattice, zero-point motion moves the valence edge (at L) by −2 meV and the conduction edge (at M) by −37, and so the gap by −35.", "At 300 K these are −14, −59 and −45 meV.", "For comparison, the long-range field of polar phonons alone would bind a hole by 11 meV (α = 0.23, with ⟨√m⟩² = 0.49 electron masses), and an electron by 11 meV (α = 0.21, with ⟨√m⟩² = 0.42 electron masses).", "That is Fröhlich's αħω, with ε∞ = 25.5, ε₀ = 51.8 and a mean polar phonon of 50 meV.", "The phonons' mean energy is 36 meV.", "The atoms' root mean square displacements along one axis at 0 and 300 K are, in pm: Si 4.5 and 6.1; Mo 2.9 and 4.6.", "The expansion changes the volume by +0.54% at 0 K and +0.95% at 300 K, by which temperature it has changed a by +0.34% and c by +0.27%.", "That would move the gap by +3 meV at 0 K and +4 meV at 300 K, with a slope of +0.007 meV/K.", "A second learned potential, PET-MAD, gives its own expansion, likewise of a structure that it relaxed, which moves the gap by +4 meV at 0 K and +6 meV at 300 K, with a slope of +0.012 meV/K.", "In all, the gap lies −32 meV from the static crystal's at 0 K, and −41 meV at 300 K.", "Near 300 K it changes by −0.066 meV/K: −0.074 by vibrations and +0.007 by expansion.", "With the static gap of 0.16 eV in r²SCAN, that leaves 0.11 eV at 300 K.", "None of these shifts is settled.", "Halving that mesh moves the shifts at 0 and 300 K by 6 and 3 meV, and the slope by 0.02 meV/K.", "The gap is narrower than any on which the supercell's one wave vector has been tested, so that may screen the vibrations wrongly.", "In VASP's runs for the vibrations, the gap between the wave vectors of the ground state's edges is 0.15 eV before any shift.", "The remaining notes are on the crystal's structure and ground state.", "The crystal lies 30 meV per atom above another structure of this formula, a measured one (COD 1010282) in space group I4/mmm."]}, "run_times": {"this_property": ["Our DFT code, r²SCAN single point, 8 runs (9 atoms, 384 k-points): 7 to 10 s each on 4 vCPUs (AMD EPYC), summing to 69 s.", "Our DFT code, r²SCAN DFPT permittivity and Born charges with their ground state (9 atoms, 384 k-points, 1,152-point k-mesh for the density and further k-points of its own for the field's response): 22 s on 16 vCPUs (AMD EPYC).", "The learned potential PET-OMAD, relaxation, and quasi-harmonic phonons in supercells (9-atom unit cell): 2.0 min on 4 vCPUs (AMD EPYC).", "Our DFT code, r²SCAN single point with band energies, 7 runs (9 atoms, 245 k-points, bands at 95 k-points): 10 to 13 s each on 4 vCPUs (AMD EPYC), summing to 87 s.", "The learned potential PET-MAD, relaxation, and quasi-harmonic phonons in supercells (9-atom unit cell): 3.8 min on 4 vCPUs (AMD EPYC)."]}}